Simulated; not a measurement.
{"formula": "HgSnSe", "space_group": "Cmme", "property": "band gap", "method": {"name": "HSE06, without phonons or spin–orbit coupling, but for the values that name the coupling", "program": "dft", "known_error": "In our tests HSE06 closed several narrow gaps, of up to 0.3 eV, and an optical one of 0.75 eV. A zero can also be false where the real crystal has a lower symmetry."}, "notes": ["The calculation keeps the crystal's symmetry, so it could miss a gap that needs orbitals or charges to order, or atoms to pair."], "structure": {"cell": {"a": 5.914, "b": 6.014, "c": 8.958}, "sites": [["Hg", "4c", 0, 0, 0], ["Sn", "4g", 0, 0.25, 0.3358], ["Se", "4g", 0, 0.25, 0.6444]], "relaxed_in": "r²SCAN+rVV10", "starting_structure": "a calculated one from the Alexandria database"}, "values": {"band_gap_eV": 0.0, "band_gap_with_spin_orbit_eV": 0.0}, "ground_state": {"method": "r²SCAN+rVV10", "program": "dft", "energy_above_hull_meV_per_atom": 43, "band_gap_eV": 0.0, "band_gap_with_spin_orbit_eV": 0.0, "magnetic_order": "none"}, "notes_on_the_results": {"notes": ["When HSE06 is made self-consistent with spin–orbit coupling, there is still no gap.", "The remaining notes are on the crystal's structure and ground state.", "The crystal's relaxation began in space group C2/m with 6 atoms in the primitive cell, and ended within 0.03 Å of the higher symmetry of space group Cmme."]}, "run_times": {"this_property": ["HSE06 single point with band energies (6 atoms, 128 k-points, bands at 5 k-points): 3.1 min on 16 vCPUs (Intel Xeon).", "r²SCAN+SOC single point with band energies (6 atoms, 180 k-points, with a search for the band edges): 62 s on 16 vCPUs (AMD EPYC).", "HSE06+SOC single point with band energies (6 atoms, 128 k-points, bands at 1 k-point): 5.3 min on 32 vCPUs (AMD EPYC).", "r²SCAN single point, 2 runs (6 atoms): 3 s (64 k-points) and 14 s (588 k-points) on 4 vCPUs (AMD EPYC).", "r²SCAN single point with band energies (6 atoms, 300 k-points, bands at 364 k-points): 19 s on 16 vCPUs (AMD EPYC).", "Together these used 4.0 vCPU-hours."]}}